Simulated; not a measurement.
{"formula": "La2Rh2Si", "space_group": "C2/c", "property": "plasma frequency and Fermi velocity", "method": {"name": "r²SCAN", "program": "The DFT code and BoltzTraP2 26.3.1", "known_error": "In our tests on 28 metals, its plasma frequencies missed the measured ones by 13% in the median and were mostly too high, most of all in the magnets Fe and FeSn, at 1.7 and 2.6 times the measured."}, "notes": ["BoltzTraP2 interpolated the bands from 690 irreducible k-points. The sums over the Fermi surface are at 300 K, without spin–orbit coupling. The plasma frequency is Drude's, unscreened. All electrons are taken to have one mean free path λ, which isn't calculated. Correlations that make electrons heavier are left out."], "values": {"plasma_frequency_eV": 2.49, "rms_fermi_velocity_1e5_m_per_s": 2.79, "resistivity_times_mean_free_path_1e-16_ohm_m2": 24.4, "lowest_plasma_frequency_eV": 2.18, "highest_plasma_frequency_eV": 3.0, "resistivity_times_mean_free_path_along_best_axis_1e-16_ohm_m2": 18.0, "resistivity_times_mean_free_path_along_worst_axis_1e-16_ohm_m2": 31.1}, "structure": {"cell": {"a": 9.966, "b": 5.774, "c": 7.772, "beta": 105.74}, "sites": [["La", "8f", 0.1508, 0.1418, 0.1508], ["Rh", "8f", 0.1226, 0.365, 0.5106], ["Si", "4e", 0, 0.6142, 0.25]], "relaxed_in": "r²SCAN", "starting_structure": "a calculated one from the Alexandria database"}, "ground_state": {"method": "r²SCAN", "program": "dft", "energy_above_hull_meV_per_atom": 52, "magnetic_order": "none"}, "notes_on_the_results": {"notes": ["The plasma frequency is 3.00 eV at 8° from the normal to the ab plane, 2.20 at 8° from a and 2.18 along b, with a root mean square of 2.49. On their own k-mesh, these sums have 0.65 states per eV and atom at the Fermi level.", "The resistivity times λ is 18.0 × 10⁻¹⁶ Ω m² at 6° from c, 28.2 along b and 31.1 at 6° from the normal to the bc plane, with a harmonic mean of 24.4."]}, "run_times": {"this_property": ["r²SCAN single point with band energies, 5 runs (10 atoms, 200 k-points): from 13 s (bands at 93 k-points) to 35 s (bands at 690 k-points) on 16 vCPUs (AMD EPYC), summing to 2.2 min.", "BoltzTraP2, band interpolation and Boltzmann transport, 3 runs (10 atoms): from 4 s (5 bands, 93 irreducible k-points) to 6 s (6 bands, 690 irreducible k-points) on 4 vCPUs (AMD EPYC), summing to 15 s.", "Together these used 36 vCPU-minutes."]}}